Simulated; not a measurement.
{"material": "amorphous Al₂O₃", "nominal_atomic_percent": {"Al": 40.0, "O": 60.0}, "how_its_cells_were_made": "The learned potential PET-MAD-S 1.6 cooled 6 melts of about 100 atoms (starting temperature 3200 to 3400 K) at 70 to 75 K/ps, with its pressure corrected to DFT's, to 45% of their starting temperature, and then to 300 K in a few ps. VASP, in r²SCAN+rVV10 without spin, then relaxed each glass's atoms and volume at 0 K. Springs kept the hot anions from pairing. So fast a quench leaves more disorder than a real glass has, and the composition may really crystallise or unmix.", "cells": 6, "density": {"method": "The volume that VASP's r²SCAN+rVV10 gave after the learned potential's quench.", "known_error": "It was 4% from the measured density (root mean square) in 45 oxide glasses and dense films.", "g_per_cm3": 3.14}, "thermal_conductivity": {"method": "Calculated by the harmonic theory of Allen and Feldman, in r²SCAN+rVV10 without spin, by our plane-wave PAW DFT code. That relaxed each cell's atoms again at its volume, to 0.003 eV/Å, and found its force constants by perturbation theory, at 500 eV and Γ. They were interpolated to 4×4×4 wavevectors, with the long-ranged forces of the Born charges. A mode's diffusivity sums its couplings to the others by the heat flux, and we gave that sum's delta function a Gaussian's standard deviation of 1.5 to 1.6 meV, which is four spacings of the lower half of the modes. The modes have Bose–Einstein statistics, and the structure is frozen at every temperature. Anharmonicity, the long free paths of sound waves, any electrons' heat and a film's interfaces are left out.", "known_error": "It usually reads low, and it failed its check on films. For about 55 bulk oxide glasses at room temperature, it gave a median 0.8 of the measured value, and 0.65 to 1.1 for eight in ten. About a quarter of those were measured as diffusivities, which we multiplied by our own heat capacities. For 19 oxide and nitride films the median was 0.8 too, but that range was 0.5 to 1.6, and it predicted the changes between one laboratory's films no better than assuming none. In–Zn and In–Ga–Zn oxides read 0.45 to 0.75, and no oxide of Hf or Zr could be checked. Other temperatures are nearly unchecked, and the cold values can be much lower still, as Si₃N₄'s was at 100 K.", "numerical_tests": "In tests on three to fourteen oxide cells each, other k-points, a higher cutoff or HSE06 moved the value at 300 K by under 2%. Twice the atoms moved Al₂O₃'s by 2%, and SiO₂'s by −1 ± 8%. VASP's force constants, with our own sum, agreed within 3% in two cells.", "cautions": ["Some of these results are doubtful; see the notes after them."], "at_300_k_w_per_m_k": 1.55, "its_standard_error_over_the_cells": 0.02, "by_cell_at_300_k_w_per_m_k": {"1": 1.56, "2": 1.52, "3": 1.53, "4": 1.53, "5": 1.62, "6": 1.55}, "thermal_diffusivity_at_300_k_mm2_per_s": 0.631, "by_temperature_w_per_m_k": {"100 K": 0.572, "150 K": 0.924, "200 K": 1.2, "250 K": 1.4, "300 K": 1.55, "400 K": 1.75, "500 K": 1.86, "600 K": 1.93}, "notes_on_the_results": {"cautions": ["In cells 1, 3 and 6, halving or doubling the Gaussian changes the value at 100 K by 10 to 12%."]}}, "minimum_thermal_conductivity": {"method": "Cahill and Pohl's formula, for comparison, with the speeds of sound from Voigt's averages of VASP's r²SCAN+rVV10 elastic constants. For those a learned potential proposed how the ions follow a strain.", "known_error": "For about 75 oxides and nitrides, the value at 300 K was a median 1.0 times the measured one, and 0.7 to 1.6 for eight in ten. Such cells' Young's moduli average about a fifth under the measured ones, so the speeds are probably a tenth low.", "longitudinal_and_transverse_speeds_km_per_s": [8.15, 4.42], "at_300_k_w_per_m_k": 1.4, "at_high_temperature_w_per_m_k": 1.9}, "thermodynamics": {"method": "Our harmonic sums over the same r²SCAN+rVV10 modes of our DFT code, at constant volume.", "known_error": "They weren't checked against measurements. They leave out anharmonicity, expansion, the glass transition and the configurational entropy.", "heat_capacity_j_per_g_k": {"100 K": 0.218, "150 K": 0.393, "200 K": 0.549, "250 K": 0.68, "300 K": 0.783, "400 K": 0.927, "500 K": 1.01, "600 K": 1.07}, "vibrational_entropy_at_300_k_j_per_k_and_mole_of_atoms": 13.0, "zero_point_energy_mev_per_atom": 91.5}, "vibrations": {"method": "Our sums over the same harmonic r²SCAN+rVV10 modes and Allen–Feldman diffusivities of our DFT code, with the cells pooled. A participation ratio is 1 where all atoms share a mode's energy equally.", "known_error": "They weren't checked against measurements. In four cells of various glasses, VASP's wavenumbers agreed within about 5 cm⁻¹ (root mean square). So small a cell describes the lowest band poorly, and overstates a localised mode's participation ratio.", "columns": ["per cent of the modes", "their mean diffusivity in mm²/s", "per cent of the conductivity at 300 K", "their mean participation ratio at Γ", "per cent of the infrared intensity at Γ, by the Born charges of every cell"], "by_wavenumber_per_cm": {"0 to 100": [2.1, 1.509, 7.7, 0.27, 0.3], "100 to 200": [10.2, 0.823, 19.8, 0.5, 2.0], "200 to 300": [14.2, 0.734, 22.9, 0.5, 4.6], "300 to 400": [14.7, 0.669, 19.4, 0.5, 9.6], "400 to 500": [12.5, 0.596, 12.8, 0.48, 12.1], "500 to 600": [11.7, 0.477, 8.0, 0.44, 13.8], "600 to 700": [11.3, 0.349, 4.6, 0.39, 20.5], "700 to 800": [9.8, 0.267, 2.5, 0.28, 19.7], "800 to 900": [8.0, 0.277, 1.6, 0.25, 11.9], "900 to 1000": [4.8, 0.249, 0.7, 0.15, 4.3], "1000 to 1100": [0.7, 0.128, 0.0, 0.04, 1.0]}}, "dielectric_response": {"method": "Perturbation theory in r²SCAN+rVV10 by our DFT code, on a shifted 2×2×2 mesh, with the ions' part from the harmonic modes at Γ. One soft mode can dominate that part in a cell, so these are medians over every cell.", "known_error": "These weren't themselves checked against measurements. In 356 oxide cells both constants were a median 2% above those of a method in VASP, whose static constant erred by about 25% against measured oxides. That one was 1.6 to 1.8 times too high for five of nine films with much La or Zr, and only 0.4 to 0.6 of the four highest measured constants, those of Nb₂O₅, SrTa₂O₆, LaLuO₃ and a bismuth borate.", "electronic_dielectric_constant": 2.8, "static_dielectric_constant": 8.46, "mean_born_charges_e": {"Al": 2.75, "O": -1.83}}, "run_times": ["r²SCAN+rVV10 relaxation, perturbation theory with a field and Allen–Feldman sums in our DFT code, 6 runs (100 atoms): 221 to 375 s each on 16 vCPUs (AMD EPYC)."]}